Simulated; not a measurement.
{"formula": "SeCl4", "space_group": "C2/c", "property": "relaxed structure and ground state", "method": {"name": "revPBE+D3", "program": "dft", "in_general": "The crystal is relaxed with density functional theory in a plane-wave PAW code, using revPBE+D3, with spin. That is revPBE, a GGA functional, with the D3(BJ) correction for dispersion forces. DFT starts from a learned potential's guess (PET-MAD or PET-OMat) where that lies near the starting structure, and from the starting structure too where the guess goes far. A few collinear magnetic orders are tried wherever a moment survives, and the relaxation keeps the starting symmetry unless such an order lowers it. All this is at 0 K, for perfectly ordered crystals, without zero-point energy, spin–orbit coupling or a Hubbard U."}, "values": {"volume_Å3_per_atom": 27.0, "density_g_per_cm3": 2.72, "formation_energy_eV_per_atom": -0.488, "band_gap_eV": 2.88, "least_direct_gap_eV": 2.94, "magnetic_order": "none"}, "structure": {"cell": {"a": 16.352, "b": 10.095, "c": 14.645, "beta": 116.7}, "sites": [["Se", "8f", 0.0011, 0.2322, 0.3911], ["Se", "8f", 0.1404, 0.4806, 0.8193], ["Cl", "8f", 0.0005, 0.496, 0.8745], ["Cl", "8f", 0.0004, 0.0127, 0.3754], ["Cl", "8f", 0.1111, 0.2456, 0.0641], ["Cl", "8f", 0.1154, 0.2449, 0.547], ["Cl", "8f", 0.1277, 0.2596, 0.8106], ["Cl", "8f", 0.128, 0.2486, 0.314], ["Cl", "8f", 0.24, 0.4957, 0.755], ["Cl", "8f", 0.2409, 0.4886, 0.9839]], "relaxed_in": "revPBE+D3", "starting_structure": "a measured one from the Crystallography Open Database", "before_relaxation": {"space_group": "C2/c", "cell": {"a": 16.548, "b": 9.81, "c": 15.029, "beta": 116.95}, "sites": [["Se", "8f", 0.0031, 0.2327, 0.3896], ["Se", "8f", 0.1404, 0.4714, 0.8175], ["Cl", "8f", 0.0012, 0.486, 0.8734], ["Cl", "8f", 0.0019, 0.0126, 0.3757], ["Cl", "8f", 0.1036, 0.2456, 0.0665], ["Cl", "8f", 0.114, 0.2448, 0.5376], ["Cl", "8f", 0.1299, 0.2492, 0.8092], ["Cl", "8f", 0.1309, 0.2475, 0.3143], ["Cl", "8f", 0.2363, 0.4841, 0.7573], ["Cl", "8f", 0.239, 0.4748, 0.9737]]}}, "measured": ["Measured at an unlisted temperature: a = 16.548 Å, b = 9.810 Å, c = 15.029 Å and β = 116.95° (Zeitschrift für Naturforschung B 36, 1516, 1981; COD 7221331). The relaxed volume is 0.7% smaller. In the measured cell, the relaxed fractional coordinates put every atom within 0.20 Å of its measured place. One Se atom's 3 nearest Cl in the measured crystal lie at a mean of 2.16 Å, and in the relaxed one the same atoms lie at a mean of 2.22 Å. Either the calculation or the measurement may be at fault, since published coordinates are often much less sure than the cell."], "notes_on_the_results": {"notes": ["Relaxed SeCl₄: space group C2/c, 40 atoms in the primitive cell, 27.00 Å³ per atom, 2.72 g/cm³", "Neighbours: Se1 and Se2 have 6 Cl (3 at 2.21 to 2.24 and 3 at 2.74 to 2.79 Å) [SeCl₃ trigonal pyramid]. Cl1 and Cl6 have 3 Se at 2.74 to 2.79 Å. Cl2, Cl3, Cl4, Cl5, Cl7 and Cl8 have 1 Se at 2.21 to 2.24 Å.", "The strongest bonds, judged by their lengths, form separate Se₄Cl₁₆ groups, and the shortest contact between those is Cl–Cl at 3.59 Å.", "Formation energy: −0.488 eV per atom, from trigonal Se (space group P3_121) and Cl₂ molecules.", "Magnetism: no moments survive from a start with parallel spins.", "Band gap (revPBE+D3): 2.88 eV, indirect, from a point near k = (0.76, 0.04, −0.55) to the zone-boundary point k = (0.5, 0.5, 0). The least direct gap is 2.94 eV, at a point near k = (0.09, 0.53, 0.02). Here k is in the reciprocal axes of the conventional cell."]}, "run_times": {"this_calculation": ["The learned potential PET-MAD, first guess at the structure, which DFT may not use (40 atoms): 12 s on 4 vCPUs (AMD EPYC).", "revPBE+D3 single point (40 atoms, 15 k-points, spin-polarised): 18 s on 16 vCPUs (Intel Xeon).", "revPBE+D3 relaxation, 2 runs (40 atoms): 22 s (48 k-points, 2 steps) and 1.7 min (15 k-points, 9 steps) on 16 vCPUs (Intel Xeon).", "revPBE+D3 single point with band energies, 3 runs (40 atoms, 15 k-points): from 17 s (bands at 17 k-points) to 29 s (bands at 36 k-points) on 16 vCPUs (Intel Xeon), summing to 73 s.", "s-dftd3, D3 dispersion energies at several volumes (40 atoms): 1 s on 4 vCPUs (AMD EPYC).", "Together these used 58 vCPU-minutes."]}}